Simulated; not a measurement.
{"formula": "BaYCo4O7", "space_group": "Cmc2_1", "property": "altermagnetism and spin splitting", "method": {"name": "r²SCAN+U (U = 2.3 eV on Co)", "program": "dft", "known_error": "Its classing of a given order agreed with a second analysis for all 137 antiferromagnets in our tests, so it is as sure as the calculated order and structure."}, "notes": ["These values belong to the calculated collinear order, which may well not be the real one, and another order would have others.", "The remaining notes are on the crystal's structure and ground state.", "In our tests on oxides, the gap in r²SCAN with a U missed measured ones by 0.5 eV on average, and was about as often too wide as too narrow.", "r²SCAN+U can choose the wrong magnetic order, or give one to a crystal that really has none.", "With a U, an order of the d orbitals can distort a crystal far more than it really does."], "structure": {"cell": {"a": 6.335, "b": 10.946, "c": 10.29}, "sites": [["Ba", "4a", 0, 0.1832, 0], ["Y", "4a", 0, 0.1534, 0.3687], ["Co", "4a", 0, 0.3411, 0.6764], ["Co", "4a", 0, 0.4985, 0.4387], ["Co", "8b", 0.2457, 0.098, 0.6917], ["O", "4a", 0, 0.0327, 0.7811], ["O", "4a", 0, 0.3354, 0.4851], ["O", "4a", 0, 0.4923, 0.2555], ["O", "8b", 0.2299, 0.4118, 0.0014], ["O", "8b", 0.2351, 0.2286, 0.2298]], "relaxed_in": "r²SCAN+U (U = 2.3 eV on Co)", "starting_structure": "a measured one from the Crystallography Open Database"}, "values": {"is_altermagnet": false, "largest_spin_moment_within_a_sphere_μB": 2.77, "best_other_order_less_best_altermagnet_meV_per_magnetic_atom": -11}, "measured": ["Measured on YBaCo4O7 (orthorhombic Pbn2_1, Pna21): ordered moment 2.19 μB (for Co, 2 K, Co in kagome layers, neutron diffraction)."], "ground_state": {"method": "r²SCAN+U", "program": "dft", "energy_above_hull_meV_per_atom": 7, "magnetic_order": "antiferromagnetic"}, "notes_on_the_results": {"notes": ["In the calculated order, spins are opposed in all of the Co1–Co2 pairs at 2.99 Å and in all of the Co1–Co3 pairs at 3.09 Å. An element's sites are numbered as they come in the structure. The real crystal's pattern can be another.", "It isn't an altermagnet, since a translation takes one spin's atoms to the other's, which makes the two spins' bands the same at every k-point. Of the orders that were searched, the best altermagnet lies 11 meV per Co higher. That compares the best order of each sort on the structure and k-points of the search's rougher runs, and so leaves out what each gains by relaxing.", "The remaining notes are on the crystal's structure and ground state.", "The crystal's relaxation began in space group P6_3mc with 26 atoms in the primitive cell, and didn't keep that symmetry."]}}